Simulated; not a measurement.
{"formula": "La2Mn2Si2N", "space_group": "C2/m", "property": "electric field gradients and quadrupole couplings", "method": {"name": "r²SCAN", "program": "dft", "known_error": "In our tests on 74 crystals, none a known magnet or with a U, 83 quadrupole couplings lay typically 10% from the measured ones, but small ones can be far off, and in four salts with nearly degenerate d orbitals Fe's Mössbauer splittings were mostly 1.6 to 3 times too large."}, "notes": ["The gradients are for atoms at rest. Vzz is the tensor's principal value of largest size. A coupling is the size of eQVzz/h, for the isotope's tabulated quadrupole moment Q (Stone, IAEA, INDC(NDS)-0833, 2021).", "The gradients are those of the magnetic state, whose order, uneven filling of the orbitals or slight distortion can give a site a gradient or an asymmetry that the structure's symmetry forbids. Where it makes a site's atoms differ, the largest is given. An NQR line leaves out the hyperfine field of that order, which would split it.", "The remaining notes are on the crystal's structure and ground state.", "r²SCAN can give a metal moments that are too large, or that the real one lacks, and can choose the wrong order."], "caution": "Some of these results are doubtful; see the notes after them.", "values": {"sites": {"La": {"Vzz_1e21_V_per_m2": 6.23, "asymmetry": 0.82, "isotope": "139La", "quadrupole_coupling_size_MHz": 31.1, "highest_NQR_line_MHz": 6.17}, "Mn": {"Vzz_1e21_V_per_m2": -3.41, "asymmetry": 0.41, "Vzz_axis": "towards a neighbouring N", "isotope": "55Mn", "quadrupole_coupling_size_MHz": 27.2, "highest_NQR_line_MHz": 7.92}, "Si": {"Vzz_1e21_V_per_m2": 4.26, "asymmetry": 0.01}, "N": {"Vzz_1e21_V_per_m2": -0.38, "asymmetry": 0.78, "isotope": "14N", "quadrupole_coupling_size_MHz": 0.19, "highest_NQR_line_MHz": 0.18}}}, "structure": {"cell": {"a": 11.27, "b": 4.085, "c": 7.304, "beta": 128.61}, "sites": [["La", "4i", 0.4382, 0, 0.7142], ["Mn", "4i", 0.1984, 0, 0.078], ["Si", "4i", 0.1458, 0, 0.6878], ["N", "2a", 0, 0, 0]], "relaxed_in": "r²SCAN", "starting_structure": "a calculated one from the Alexandria database"}, "ground_state": {"method": "r²SCAN", "program": "dft", "energy_above_hull_meV_per_atom": 35, "magnetic_order": "antiferromagnetic"}, "notes_on_the_results": {"notes": ["By Löwdin's projections, Mn's d orbitals hold 5.56 electrons, and dxy + dx²−y² − (dxz + dyz)/2 − dz² is +0.09, with z along the axis of Vzz. These counts move charge from anions to cations, so they compare only between sites with like neighbours, and to about 0.03 electron. A positive imbalance makes Vzz more positive, but uneven p orbitals, which aren't counted, often outweigh it.", "At La, Si and N, a coarser mesh of k-points may change the gradient by up to a quarter, or by 0.04 × 10²¹ V/m² where it is small.", "Where the asymmetry is near 1, Vzz's sign and axis say little."]}, "run_times": {"this_property": ["r²SCAN single point with electric field gradients, 2 runs (14 atoms, spin-polarised): 39 s (384 k-points) and 54 s (768 k-points) on 16 vCPUs (AMD EPYC).", "r²SCAN single point (14 atoms, 384 k-points, spin-polarised): 45 s on 16 vCPUs (AMD EPYC).", "Together these used 37 vCPU-minutes."]}}